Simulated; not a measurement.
{"formula": "Li3U3VSe8", "space_group": "R-3m", "property": "band gap", "method": {"name": "HSE06, without phonons or spin–orbit coupling", "program": "dft", "known_error": "We have no test on such magnets, and in our tests on four magnetic dioxides of actinides HSE06 missed the measured gap by 0.3 eV on average."}, "notes": ["The least direct gap is taken within one spin.", "HSE06 can open a false gap in a magnetic chalcogenide, pnictide or intermetallic compound of V, Cr, Fe, Co or Ni that is really a metal, or make a real gap far too wide: in one of our tests three times the measured one.", "HSE06 with spin–orbit coupling isn't set up here for magnets.", "Spin–orbit coupling, which is left out, splits a partly filled f shell, and may change this gap markedly.", "Coordinates of k are in the reciprocal axes of the conventional cell.", "The remaining notes are on the crystal's structure and ground state.", "A partly filled 5f shell has several states in r²SCAN, and a calculation can end in one that is up to 0.1 eV per atom above the lowest, with another gap and another ranking of the magnetic orders.", "The ground state's moments on uranium are the spins alone, without the orbital moments that spin–orbit coupling brings. The real moments on uranium, and their order, may be quite different, or they may vanish.", "r²SCAN puts the filled 5f levels of uranium too high and the empty ones too low, which can close a gap, and then makes its magnetic order unreliable.", "Without a U, r²SCAN can turn an insulating sulfide or selenide with moments into a metal, as r²SCAN did GaV₄S₈ in our tests, though most such metals had no gap in HSE06 either.", "r²SCAN can give a metal moments that are too large, or that the real one lacks, and can choose the wrong order."], "caution": "Some of these results are doubtful; see the notes after them.", "structure": {"cell": {"a": 8.075, "c": 19.48}, "sites": [["Li", "9d", 0.5, 0, 0.5], ["U", "9e", 0.5, 0, 0], ["V", "3a", 0, 0, 0], ["Se", "6c", 0, 0, 0.2469], ["Se", "18h", 0.1573, 0.8427, 0.08]], "relaxed_in": "r²SCAN", "starting_structure": "a calculated one from the Alexandria database"}, "values": {"band_gap_eV": 0.65, "gap_type": "indirect", "valence_top_at": "Γ", "conduction_bottom_at": "zone-boundary point k = (0, 0.5, 1)", "least_direct_gap_eV": 0.81, "least_direct_gap_at": "Γ", "band_gap_with_spin_orbit_eV": null}, "ground_state": {"method": "r²SCAN", "program": "dft", "energy_above_hull_meV_per_atom": 13, "band_gap_eV": 0.0, "band_gap_with_spin_orbit_eV": 0.0, "magnetic_order": "ferromagnetic", "kind_of_order_is_decided_in_this_method": false}, "notes_on_the_results": {"notes": ["Both edges belong to the majority spin.", "HSE06's state is the lower of two that were found with the d or f orbitals filled differently, by 16 meV per atom.", "The structure was relaxed as a metal's, since r²SCAN leaves it no gap.", "The remaining notes are on the crystal's structure and ground state.", "The magnetic order is undecided, since the lowest states are too close to rank with confidence."]}, "run_times": {"this_property": ["HSE06 single point with band energies (15 atoms, 50 k-points, bands at 9 k-points, spin-polarised): 18 min on 16 vCPUs (Intel Xeon).", "HSE06 single point with band energies, 3 runs (15 atoms, 50 k-points, bands at 9 k-points, spin-polarised): 18 to 88 min each on 32 vCPUs (Intel Xeon), summing to 3.2 h.", "PBEsol+U single point, 3 runs (15 atoms, 2×2×2 k-mesh, spin-polarised): 26 to 74 s each on 4 vCPUs (Intel Xeon), summing to 2.4 min.", "PBEsol+U search for the lowest filling of the orbitals (15 atoms, 2×2×2 k-mesh, spin-polarised, light settings): 5.8 min on 4 vCPUs (Intel Xeon).", "HSE06 single point with band energies, with its SCF unconverged, 2 runs (15 atoms, 50 k-points, bands at 9 k-points, spin-polarised): 6.8 to 13 min each on 32 vCPUs (Intel Xeon).", "Together these used 117 vCPU-hours."]}}